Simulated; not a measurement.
{"formula": "NaBeScTe3", "space_group": "Cmcm", "property": "effective masses", "method": {"name": "r²SCAN+rVV10 without spin–orbit coupling or phonons, as the bare bands' conductivity masses, averaged over each edge's carriers at 300 K", "program": "The DFT code and BoltzTraP2 26.3.1", "known_error": "In our tests against HSE06 with spin–orbit coupling, r²SCAN's mean masses were 8% off for the electrons of 12 semiconductors and 13% off for the holes of nine, which were mostly too light."}, "notes": ["A carrier's mass is the harmonic mean over directions.", "The distance to the next band is the least at one k-point, among the states within 0.1 eV of the edge.", "Spin–orbit coupling on its heavy atoms can change the masses markedly.", "Coordinates of k are in the reciprocal axes of the conventional cell.", "The remaining notes are on the crystal's structure and ground state.", "Without spin–orbit coupling, a narrow gap in r²SCAN+rVV10 of a compound of Sb, Te, Hg or Tl can be too wide as well as too narrow.", "With spin–orbit coupling a gap in r²SCAN+rVV10 is usually too narrow, so it needn't be nearer the real one than the gap without."], "structure": {"cell": {"a": 4.071, "b": 14.332, "c": 11.04}, "sites": [["Na", "4c", 0, 0.2438, 0.25], ["Be", "4c", 0, 0.5316, 0.25], ["Sc", "4a", 0, 0, 0], ["Te", "4c", 0, 0.9252, 0.25], ["Te", "8f", 0, 0.367, 0.5706]], "relaxed_in": "r²SCAN+rVV10", "starting_structure": "a calculated one from the Open Quantum Materials Database"}, "values": {"electron_mass_mₑ": 0.59, "electron_masses_by_direction_mₑ": {"along a": 0.28, "along b": 1.2, "along c": 1.5}, "electron_density_of_states_mass_mₑ": 0.73, "effective_density_of_conduction_states_at_300_K_per_cm3": 1.6e+19, "conduction_bottom_at": "zone-boundary point k = (0, 1, 0)", "distance_to_the_next_conduction_band_eV": 0.17, "hole_mass_mₑ": 0.4, "hole_masses_by_direction_mₑ": {"along a": 0.15, "along c": 1.4, "along b": 3.3}, "hole_density_of_states_mass_mₑ": 0.88, "effective_density_of_valence_states_at_300_K_per_cm3": 2.1e+19, "valence_top_at": "Γ", "distance_to_the_next_valence_band_eV": 0.02}, "ground_state": {"method": "r²SCAN+rVV10", "program": "dft", "energy_above_hull_meV_per_atom": 61, "magnetic_order": "none"}, "run_times": {"this_property": ["r²SCAN+rVV10 single point with band energies, 6 runs (12 atoms, 40 k-points): from 7 s (bands at 42 k-points) to 25 s (bands at 246 k-points) on 16 vCPUs (Intel Xeon), summing to 1.9 min.", "BoltzTraP2, band interpolation and Boltzmann transport (12 atoms, 6 bands, 660 irreducible k-points): 15 s on 4 vCPUs (AMD EPYC).", "Together these used 32 vCPU-minutes."]}}